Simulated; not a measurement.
{"formula": "SrMgPt2Ga", "space_group": "I-4m2", "property": "optical response and colour of a metal", "method": {"name": "r²SCAN", "program": "dft", "known_error": "In our tests on 21 metals, its reflectance near 633 nm missed the measured one by 4 percentage points in the median, but by 19 to 28 in copper, TiN and AuAl₂, and in an earlier test by 38 in VN."}, "notes": ["The spectrum is that of independent particles, without local fields or spin–orbit coupling. The free electrons' damping isn't calculated, but taken as 0.1 eV. The transitions between bands are smeared by 0.1 eV, and their lifetimes, which would smooth peaks and dips, are left out.", "A reflectance is a flat surface's at normal incidence, and the colour is that of its mirror reflection in daylight. They and ε are means over polarisations. The film is free-standing and has that mean ε, and the sunlight is AM1.5G. The sphere is far smaller than the wavelength, and a value for a range is a mean over photon energy.", "The lowest plasmon is taken as the first energy at which ε₁ rises through zero with an ε₂ under 2, or under 5 if that zero is sharp. The strongest peak of energy loss can lie far higher. Over 8 eV ε₁ often grazes zero, so the plasmon can be many eV wide, and another zero could have counted. Its energy hasn't been tested against measurement."], "values": {"unscreened_plasma_energy_of_free_electrons_eV": 5.2, "least_unscreened_plasma_energy_over_polarisations_eV": 5.14, "polarisation_of_plasmon_and_onset": "none, as they are those of the mean ε", "lowest_plasmon_eV": 12.17, "interband_onset_eV": null, "reflectance_percent": {"450 nm": 46, "550 nm": 55, "633 nm": 56, "650 nm": 56}, "permittivity_at_633_nm": {"ε1": -4.7, "ε2": 12}, "interband_ε2": {"0.5 eV": 52, "0.75 eV": 29, "1 eV": 26, "1.25 eV": 25, "1.5 eV": 19, "2 eV": 13, "3 eV": 9.4, "5 eV": 3.9}, "plasmonic_quality_−ε1/ε2_at_633_nm": 0.38, "colour_CIELAB": {"L*": 79, "a*": 2, "b*": 9, "C*": 9}, "sunlight_absorbed_by_an_opaque_piece_percent": 38, "daylight_through_a_10_nm_film_percent": 37, "width_of_hyperbolic_range_eV": 0.0, "absorption_of_a_small_sphere_in_water_um2_per_um3": {"400 to 700 nm": 23, "700 to 1350 nm": 6.8}, "mean_interband_ε2_from_800_to_2500_nm": 28}, "structure": {"cell": {"a": 4.22, "c": 11.545}, "sites": [["Sr", "2a", 0, 0, 0], ["Mg", "2c", 0, 0.5, 0.25], ["Pt", "4e", 0, 0, 0.3833], ["Ga", "2d", 0, 0.5, 0.75]], "relaxed_in": "r²SCAN", "starting_structure": "a calculated one from the Alexandria database"}, "ground_state": {"method": "r²SCAN", "program": "dft", "energy_above_hull_meV_per_atom": 20, "magnetic_order": "none"}, "notes_on_the_results": {"notes": ["The free electrons' plasma energy is 5.20 eV (5.1 across c and 5.3 along c). The mean ε₁ first rises through zero at 6.85 eV, but with an ε₂ of 2.3 that is too damped to count as a plasmon. With such a loss a zero counts only if its width is under a fifth of its energy, and this one's width is 2.52 eV. The lowest zero that is sharp, or has little loss, is the plasmon at 12.17 eV. By axis, the lowest plasmons are: none under 8 eV (a zero at 1.95 eV is too damped) across c and 6.79 eV along c.", "The mean ε₂ of the transitions between bands is already over 1 at 0.3 eV, the lowest energy that is looked at, so no onset is given. A clear window, in which it stays under 1 just above the plasmon, is looked for only where the plasmon lies under 5 eV.", "At 633 nm, by axis, ε is 0.03 + 13i across c and −14 + 11i along c. Depending on the polarisation, it reflects 47% across c and 75% along c, a contrast of 28 points.", "Between 0.5 and 5 eV, a small sphere of it in water absorbs with its most prominent peak at 4.96 eV, where its cross-section for each volume is 122 μm² per μm³ and ε is −2.7 + 2.9i for the polarisation that absorbs most. The sphere's plasmon needs ε₁ near −3.5 and a small ε₂.", "From 2.52 eV to 2.76 eV, ε₁ is negative for one polarisation and positive for another, and that is the widest of several such stretches. But to count as hyperbolic it has to be larger in size than ε₂ in both, and no such range is 0.05 eV wide. Within that stretch it comes nearest at 2.60 eV, where ε is 0.58 + 9.6i across c and −3.8 + 10i along c."]}, "run_times": {"this_property": ["r²SCAN single point with independent-particle optics (5 atoms, 576 k-points, 82 bands, k·p interpolation between the k-points): 60 s on 4 vCPUs (AMD EPYC)."]}}